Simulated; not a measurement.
{"material": "Pt₃Sn on diamond(001)", "family": "contacts to diamond", "design": {"semiconductor": "diamond", "face": "(001)", "contact": "Pt3Sn", "termination": null}, "name": "Pt₃Sn on diamond(001)", "semiconductor": "diamond", "semiconductor_face": "(001)", "contact": "Pt3Sn", "contact_structure": "relaxed from COD 1523555", "contact_space_group": "Pm-3m", "spin": "none, so any magnetic order is left out", "terminating_element": null, "segregated_element": null, "method": "Periodic cells of alternating semiconductor and contact, each with two interfaces and its own orientation of the contact, which takes the strain. The learned potential PET-MAD chose each cell's endings and arrangement. Our DFT code then relaxed all but the semiconductor's middle in r²SCAN (PAW, 480 eV). A barrier joins r²SCAN's Fermi level to the bulk's HSE06 band edges through the electrostatic potential in that middle, with spin–orbit coupling in the valence edge. It and the interface energy are means of the cell's two interfaces. The interface energy is against the bulk semiconductor and the strained contact, whose strain energy is the learned potential's, at the chemical potentials given, and against the pure element for any added atoms. A relaxation has settled once its forces are under 0.12 eV/Å and the next step promises under 0.03 eV, or once they are under 0.35 eV/Å and two steps have gained under 0.03 eV.", "check_against_measurements": {"summary": "This method failed its comparison with measurements on such contacts. Against published hole barriers of 38 contacts on bare or terminated diamond, it was 0.62 eV off (root mean square), and 0.31 eV too high on average. The difference between two contacts or terminations was 0.66 eV off, which ties with the 0.67 eV of predicting none. Compounds and interface energies are unchecked. That comparison came before terminated faces were made to keep their order, and a rerun of most of those cases was no better. The calculated gap is 5.30 eV, against a measured 5.47 (as quoted by Baumann and Nemanich, Journal of Applied Physics 83, 2072, 1998). So these values are this method's, and aren't known to be a real contact's.", "properties": {}}, "notes": ["with one cell, the barrier is that of the arrangement found, and another search could give a different one", "every interface is clean and at 0 K; the search lets the outer 3 to 4 Å of each crystal mix, which for a reactive metal can take up most or all of the contact, as that may be only 11 Å thick", "the search is short and can miss the lowest arrangement, and the barriers have no image lowering or band bending", "the k-mesh is shifted to leave out the zone's centre, so states at a band's very edge aren't sampled; a negative barrier means that the Fermi level lies in the band, and its size is rough", "VASP supplied the band edges' small steps from the k-mesh to the true extrema, and the spin–orbit shift"], "electron_barrier_eV": 4.41, "hole_barrier_eV": 0.88, "hse06_band_gap_eV": 5.3, "interface_energy_J_per_m2": 4.47, "values_are": "means over the cells", "cells_without_a_result": 0, "barrier_standard_error_eV": 0.14, "barrier_standard_error_is": "from the 0.14 eV by which such a contact's cells usually scatter", "chemical_potentials_against_the_elements_eV": {"C": 0.0, "Pt": -0.28, "Sn": -0.85}, "cells": [{"contact_face": "(100)", "contact_strains_percent": [-1.1, -1.1], "area_angstrom2": 31.7, "formula": "C95Pt22Sn6", "electron_barrier_eV": 4.41, "hole_barrier_eV": 0.88, "interface_energy_J_per_m2": 4.47, "k_mesh": [6, 6, 1], "largest_force_eV_per_angstrom": 0.291, "relaxation_settled": true, "thickest_mixed_layer_angstrom": 0.0, "contact_atoms": 28, "contact_atoms_over_3.6_angstrom_from_the_semiconductors": 20, "structure_from_the_learned_potential": {"lattice_angstrom": [[2.518, 5.035, 0.0], [-5.035, 2.518, 0.0], [-2.524, -0.041, 31.794]], "species": ["Sn", "Sn", "Pt", "Pt", "Pt", "Pt", "Pt", "Pt", "C", "C", "C", "C", "C", "C", "C", "C", "C", "C", "C", "C", "C", "C", "C", "C", "C", "C", "C", "C", "C", "C", "C", "C", "C", "C", "C", "C", "C", "C", "C", "C", "C", "C", "C", "C", "C", "C", "C", "C", "C", "C", "C", "C", "C", "C", "C", "C", "C", "C", "C", "C", "C", "C", "C", "C", "C", "C", "C", "C", "C", "C", "C", "C", "C", "C", "C", "C", "C", "C", "C", "C", "C", "C", "C", "C", "C", "C", "C", "C", "C", "C", "C", "C", "C", "C", "C", "C", "C", "C", "C", "C", "C", "C", "C", "Pt", "Pt", "Pt", "Pt", "Pt", "Pt", "Sn", "Sn", "Pt", "Pt", "Pt", "Pt", "Pt", "Sn", "Pt", "Sn", "Pt", "Pt", "Pt", "Pt"], "cartesian_positions_angstrom": [[-3.768, 2.53, -11.988], [0.006, 3.787, -11.892], [-2.512, 5.046, -11.774], [-1.252, 1.267, -11.488], [-3.866, 3.843, -9.6], [-1.16, 6.248, -9.598], [-1.282, 3.497, -9.503], [1.29, 4.073, -9.501], [-1.254, 4.996, -8.009], [1.267, 2.577, -8.008], [-3.775, 2.527, -8.005], [-1.246, 2.121, -7.931], [1.258, 5.454, -7.932], [-2.51, 5.042, -7.163], [-0.009, 5.087, -7.129], [0.011, 0.062, -7.129], [0.02, 2.489, -7.131], [-2.522, 2.47, -7.134], [0.005, 3.786, -6.257], [-2.529, 6.313, -6.252], [-2.506, 3.768, -6.25], [0.044, 1.273, -6.19], [-0.05, 6.302, -6.184], [-1.253, 3.79, -5.363], [1.26, 3.778, -5.356], [-1.283, 6.304, -5.324], [-1.259, 1.268, -5.33], [-3.761, 3.778, -5.33], [1.257, 5.041, -4.453], [-1.266, 5.039, -4.45], [-3.768, 5.041, -4.45], [-1.257, 2.532, -4.455], [-3.777, 2.525, -4.438], [0.0, 5.036, -3.561], [-2.518, 2.518, -3.561], [-2.518, 5.036, -3.561], [0.0, 0.0, -3.561], [0.0, 2.518, -3.561], [0.0, 6.294, -2.67], [-2.518, 3.777, -2.67], [-2.518, 6.294, -2.67], [0.0, 1.259, -2.67], [0.0, 3.777, -2.67], [1.259, 3.777, -1.78], [-1.259, 1.259, -1.78], [-1.259, 3.777, -1.78], [-1.259, 6.294, -1.78], [-3.777, 3.777, -1.78], [1.259, 5.036, -0.89], [-1.259, 2.518, -0.89], [-1.259, 5.036, -0.89], [-3.777, 2.518, -0.89], [1.259, 2.518, -0.89], [-2.518, 5.036, 0.0], [0.0, 0.0, 0.0], [0.0, 2.518, 0.0], [0.0, 5.036, 0.0], [-2.518, 2.518, 0.0], [-2.518, 6.294, 0.89], [0.0, 1.259, 0.89], [0.0, 3.777, 0.89], [-2.518, 1.259, 0.89], [-2.518, 3.777, 0.89], [-1.259, 3.777, 1.78], [-1.259, 6.294, 1.78], [-3.777, 3.777, 1.78], [1.259, 3.777, 1.78], [-1.259, 1.259, 1.78], [-1.259, 5.036, 2.67], [-3.777, 2.518, 2.67], [1.259, 2.518, 2.67], [1.259, 5.036, 2.67], [-1.259, 2.518, 2.67], [0.0, 2.518, 3.561], [0.0, 5.036, 3.561], [-2.518, 2.518, 3.561], [-2.518, 5.036, 3.561], [0.0, 0.0, 3.561], [-2.511, 3.775, 4.439], [0.007, 3.768, 4.451], [-0.007, 1.268, 4.453], [-2.519, 1.258, 4.454], [-2.519, 6.296, 4.454], [-1.256, 3.751, 5.328], [-3.771, 3.803, 5.32], [-1.26, 6.289, 5.336], [1.258, 3.785, 5.362], [-1.261, 1.257, 5.361], [-1.254, 4.982, 6.192], [-3.777, 2.569, 6.178], [-1.276, 2.504, 6.255], [1.269, 2.532, 6.25], [1.272, 5.039, 6.262], [-2.576, 2.522, 7.131], [-2.467, 5.024, 7.13], [-4.981, 2.528, 7.135], [-0.034, 5.019, 7.127], [-0.002, 2.517, 7.166], [-0.407, 6.284, 7.932], [-2.108, 6.289, 7.937], [-2.517, 3.773, 8.006], [-0.047, 1.256, 8.009], [0.045, 3.776, 8.011], [-1.543, 1.281, 9.502], [1.54, 3.75, 9.503], [-3.832, 3.687, 9.603], [-1.204, 3.866, 9.609], [-1.253, 6.264, 11.477], [-0.004, 2.494, 11.78], [1.264, 5.014, 11.899], [-2.519, 3.744, 11.995], [-3.146, 5.663, 13.836], [-0.639, 4.388, 13.84], [-1.891, 1.835, 13.845], [-4.398, 3.111, 13.843], [-1.26, 6.266, 15.9], [-2.515, 3.749, 15.879], [0.004, 2.492, 15.901], [1.26, 5.008, 15.921], [-3.141, 5.645, 17.96], [-0.657, 4.379, 17.961], [-1.898, 1.85, 17.956], [-4.38, 3.116, 17.961]]}, "structure_relaxed_in_r2scan": {"lattice_angstrom": [[2.518, 5.035, 0.0], [-5.035, 2.518, 0.0], [-2.532, -0.035, 31.858]], "species": ["Sn", "Sn", "Pt", "Pt", "Pt", "Pt", "Pt", "Pt", "C", "C", "C", "C", "C", "C", "C", "C", "C", "C", "C", "C", "C", "C", "C", "C", "C", "C", "C", "C", "C", "C", "C", "C", "C", "C", "C", "C", "C", "C", "C", "C", "C", "C", "C", "C", "C", "C", "C", "C", "C", "C", "C", "C", "C", "C", "C", "C", "C", "C", "C", "C", "C", "C", "C", "C", "C", "C", "C", "C", "C", "C", "C", "C", "C", "C", "C", "C", "C", "C", "C", "C", "C", "C", "C", "C", "C", "C", "C", "C", "C", "C", "C", "C", "C", "C", "C", "C", "C", "C", "C", "C", "C", "C", "C", "Pt", "Pt", "Pt", "Pt", "Pt", "Pt", "Sn", "Sn", "Pt", "Pt", "Pt", "Pt", "Pt", "Sn", "Pt", "Sn", "Pt", "Pt", "Pt", "Pt"], "cartesian_positions_angstrom": [[-3.773, 2.512, -11.981], [0.006, 3.766, -11.907], [-2.516, 5.029, -11.826], [-1.252, 1.251, -11.664], [-3.904, 3.836, -9.593], [-1.127, 6.224, -9.593], [-1.294, 3.478, -9.51], [1.301, 4.062, -9.512], [-1.251, 4.976, -8.005], [1.253, 2.565, -8.006], [-3.777, 2.508, -8.002], [-1.25, 2.109, -7.934], [1.26, 5.426, -7.931], [-2.518, 5.031, -7.169], [-0.008, 5.07, -7.123], [0.014, 0.04, -7.121], [0.012, 2.479, -7.123], [-2.524, 2.469, -7.13], [0.006, 3.773, -6.25], [-2.524, 6.301, -6.246], [-2.506, 3.758, -6.248], [0.054, 1.258, -6.188], [-0.046, 6.291, -6.187], [-1.255, 3.773, -5.358], [1.263, 3.772, -5.356], [-1.276, 6.292, -5.324], [-1.253, 1.254, -5.327], [-3.753, 3.772, -5.324], [1.259, 5.028, -4.451], [-1.267, 5.027, -4.452], [-3.769, 5.036, -4.45], [-1.258, 2.515, -4.451], [-3.776, 2.513, -4.442], [0.0, 5.036, -3.561], [-2.518, 2.518, -3.561], [-2.518, 5.036, -3.561], [0.0, 0.0, -3.561], [0.0, 2.518, -3.561], [0.0, 6.294, -2.67], [-2.518, 3.777, -2.67], [-2.518, 6.294, -2.67], [0.0, 1.259, -2.67], [0.0, 3.777, -2.67], [1.259, 3.777, -1.78], [-1.259, 1.259, -1.78], [-1.259, 3.777, -1.78], [-1.259, 6.294, -1.78], [-3.777, 3.777, -1.78], [1.259, 5.036, -0.89], [-1.259, 2.518, -0.89], [-1.259, 5.036, -0.89], [-3.777, 2.518, -0.89], [1.259, 2.518, -0.89], [-2.518, 5.036, 0.0], [0.0, 0.0, 0.0], [0.0, 2.518, 0.0], [0.0, 5.036, 0.0], [-2.518, 2.518, 0.0], [-2.518, 6.294, 0.89], [0.0, 1.259, 0.89], [0.0, 3.777, 0.89], [-2.518, 1.259, 0.89], [-2.518, 3.777, 0.89], [-1.259, 3.777, 1.78], [-1.259, 6.294, 1.78], [-3.777, 3.777, 1.78], [1.259, 3.777, 1.78], [-1.259, 1.259, 1.78], [-1.259, 5.036, 2.67], [-3.777, 2.518, 2.67], [1.259, 2.518, 2.67], [1.259, 5.036, 2.67], [-1.259, 2.518, 2.67], [0.0, 2.518, 3.561], [0.0, 5.036, 3.561], [-2.518, 2.518, 3.561], [-2.518, 5.036, 3.561], [0.0, 0.0, 3.561], [-2.521, 3.777, 4.439], [0.001, 3.769, 4.451], [0.002, 1.268, 4.45], [-2.511, 1.259, 4.45], [-2.52, 6.294, 4.449], [-1.266, 3.751, 5.322], [-3.772, 3.807, 5.327], [-1.258, 6.294, 5.324], [1.258, 3.782, 5.351], [-1.253, 1.254, 5.351], [-1.257, 4.981, 6.187], [-3.774, 2.572, 6.182], [-1.274, 2.503, 6.243], [1.267, 2.538, 6.25], [1.261, 5.037, 6.252], [-2.562, 2.53, 7.125], [-2.474, 5.026, 7.127], [-4.994, 2.531, 7.123], [-0.035, 5.023, 7.127], [-0.007, 2.52, 7.167], [-0.395, 6.292, 7.934], [-2.116, 6.301, 7.933], [-2.512, 3.776, 8.003], [-0.052, 1.256, 8.004], [0.054, 3.78, 8.01], [-1.55, 1.31, 9.517], [1.55, 3.752, 9.507], [-3.84, 3.671, 9.591], [-1.194, 3.932, 9.598], [-1.26, 6.239, 11.666], [-0.011, 2.465, 11.829], [1.25, 4.997, 11.909], [-2.522, 3.717, 11.981], [-3.135, 5.58, 13.884], [-0.584, 4.388, 13.892], [-1.91, 1.884, 13.912], [-4.46, 3.071, 13.883], [-1.277, 6.254, 15.928], [-2.519, 3.734, 15.918], [0.013, 2.473, 15.929], [1.252, 4.996, 15.941], [-3.123, 5.574, 17.981], [-0.595, 4.381, 17.955], [-1.922, 1.896, 17.961], [-4.451, 3.088, 17.965]]}}], "notes_on_the_results": {"notes": ["the chemical potentials given are in the middle of the range that the two crystals allow; the search could add or remove atoms at those, as if from a reservoir, and the interface energy includes what that gained; had the two crystals been their only source, with pure elements left over, the same cells would give about 4.8 J/m², or less if those elements reacted in turn"]}, "run_times": ["structure search with the learned potential PET-MAD (123 atoms): 628 s on 16 vCPUs (AMD EPYC).", "r²SCAN relaxation in our DFT code (123 atoms): 86 s on 16 vCPUs (AMD EPYC).", "r²SCAN single point in our DFT code (123 atoms): 305 s on 16 vCPUs (AMD EPYC)."]}